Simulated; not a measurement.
{"formula": "CrRhIr2", "space_group": "Ama2", "property": "magnetocrystalline anisotropy and orbital moments", "method": {"name": "r²SCAN with spin–orbit coupling, in the projected form, by second variation, summed by tetrahedra, without the spins' canting", "program": "dft", "known_error": "On 20 ferromagnetic metals in our tests, given their measured structures and orders, it had the measured easy direction for 16 and the anisotropy constant within a factor of two for 10, but another order can reverse its sign. r²SCAN has no unique form for spins that can tilt. On 60 random magnets with small cells, in the DFT code but with smearing, older PAW data and coarser k-meshes, the spin–orbit part in its multicollinear form, which we trust less, differed from the projected form's by a median of 21%, and had the other sign for 6."}, "notes": ["In the calculated order, spins are opposed in half of the Cr–Cr pairs at 3.79 Å and in half at 3.81 Å. The real crystal's pattern can be another.", "With so heavy an element, second variation can be a third off a self-consistent result.", "The anisotropy is for 0 K, and includes the dipolar energy. We haven't tested the orbital moments against measurements.", "An element's sites are numbered as they come in the structure.", "The remaining notes are on the crystal's structure and ground state.", "r²SCAN puts the magnetic metals Cr, Fe and Co too low in energy beside many of their compounds, so one that has been made can seem unstable, most of all where that element is among its competing phases.", "A non-collinear magnetic order, of which none was calculated, may be lower.", "r²SCAN can give a metal moments that are too large, or that the real one lacks, and can choose the wrong order."], "caution": "The crystal's structure or ground state is in some doubt; see the notes after the results.", "structure": {"cell": {"a": 4.305, "b": 9.38, "c": 5.403}, "sites": [["Cr", "4b", 0.25, 0.1675, 0], ["Rh", "4b", 0.25, 0.4164, 0.2524], ["Ir", "4b", 0.25, 0.1685, 0.5008], ["Ir", "4b", 0.25, 0.4156, 0.7469]], "relaxed_in": "r²SCAN", "starting_structure": "a calculated one from the Open Quantum Materials Database"}, "values": {"anisotropy_constant_MJ_per_m3": 3.21, "anisotropy_energy_meV_per_magnetic_atom": 1.1, "easy_axis": "[1 −0.12 0]", "hard_axis": "c", "direction_is_clear_of_the_k_point_error": true, "orbital_moments_μB": {"spins along [1 −0.12 0]": {"Cr": 0.063, "Rh": -0.005, "Ir1": 0.043, "Ir2": 0.023}, "spins along [0.58 1 0]": {"Cr": 0.061, "Rh": -0.01, "Ir1": 0.027, "Ir2": 0.014}}}, "ground_state": {"method": "r²SCAN", "program": "dft", "energy_above_hull_meV_per_atom": 34, "magnetic_order": "antiferromagnetic", "kind_of_order_is_decided_in_this_method": false}, "notes_on_the_results": {"notes": ["Spin–orbit coupling is added to the collinear state by second variation. In r²SCAN the spin moments within atomic spheres are Cr ±2.23 μB.", "The easiest direction is [1 −0.12 0]. Spins along [0.58 1 0] cost 1.09 meV per magnetic atom more, and along c, the hardest, 1.21. The barrier between the first two is K = 3.21 MJ/m³, to within about 0.20 from the k-points and how they are summed. The order has less symmetry than the crystal, and these directions are for one of its domains.", "In meV per magnetic atom, the energy along [0.58 1 0] less that along [1 −0.12 0] is made of +1.11 from spin–orbit coupling in second variation with smearing, +0.00 from removing the smearing and −0.01 from the dipolar fields between the atoms (without a sample's shape). Half the change in each element's spin–orbit energy is Cr −0.17, Rh +0.15, Ir +1.20. That splits what two elements cause together equally between them, and would add up to the first part if second order were exact.", "Orbital moments are means over a site's atoms, projected on orthogonalised (Löwdin) atomic orbitals, in second variation, and positive where parallel to the atom's spin.", "The dipolar part is summed over the spin density of the run without spin–orbit coupling. It leaves out each atom's field on itself, taking an atom to be all the points that lie nearest to it. With touching spheres as the atoms, it would be −0.02 meV per magnetic atom, in place of −0.01.", "In its projected form, r²SCAN sees the spin density only along the direction that is being tested, so a tilt of the spins away from that direction has no exchange field. Symmetry lets the spins cant when they lie along some of these directions. The projected form leaves out the energy of that canting, which can exceed the whole anisotropy, and reverse its sign.", "The finest k-mesh has 1,568 points. The directions' energies are summed on it by tetrahedra, which have no smearing but converge more slowly with the k-mesh. The density, the spin and orbital moments and the elements' shares have a Gaussian smearing of 0.1 eV. The PAW data and the cutoff, of 627 eV, are the defaults of the DFT code.", "The remaining notes are on the crystal's structure and ground state.", "The magnetic order is undecided, since the lowest states are too close to rank with confidence.", "In its magnetic order, a distortion shifts atoms by up to 0.02 Å, which is averaged out in the structure that is given."]}, "run_times": {"this_property": ["r²SCAN single point (16 atoms, 196 k-points, spin-polarised): 96 s on 8 vCPUs (Intel Xeon).", "NumPy and SciPy, dipolar sum over the spin density: 8 s on 8 vCPUs (Intel Xeon).", "r²SCAN single point with force-theorem magnetic anisotropy, continued from the converged state (16 atoms, 196 k-points, 1,568-point k-mesh for the non-self-consistent bands, spin-polarised): 34 min on 8 vCPUs (Intel Xeon).", "Together these used 4.8 vCPU-hours."]}}